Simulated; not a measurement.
{"formula": "Ca5SeS4", "space_group": "C2/m", "property": "point defect", "of": {"defect": "La on Ca's site", "site": ["Ca", "2a", 0, 0, 0]}, "method": {"name": "r²SCAN supercell at one k-point, searched from several starting structures in PBEsol, corrected for its size, and set against HSE06's band edges", "program": "VASP 6.6.1, with our DFT code for the band edges and the permittivity, and pydefect 0.10.1 for the correction"}, "notes": ["The remaining notes are on the crystal's structure and ground state.", "The gap in r²SCAN is typically 20 to 30% too narrow, by our tests."], "caution": "Some of these results are doubtful; see the notes after them.", "structure": {"cell": {"a": 13.471, "b": 4.06, "c": 9.952, "beta": 119.5}, "sites": [["Ca", "2a", 0, 0, 0], ["Ca", "4i", 0.2022, 0, 0.805], ["Ca", "4i", 0.3968, 0, 0.6038], ["Se", "2c", 0, 0, 0.5], ["S", "4i", 0.2004, 0, 0.298], ["S", "4i", 0.4006, 0, 0.0993]], "relaxed_in": "r²SCAN", "starting_structure": "a calculated one from the Alexandria database"}, "values": {"host_band_gap_eV": 3.23, "stable_charges": [1, 0], "transition_levels": [{"charges": "+1/0", "above_valence_band_eV": 3.18, "below_conduction_band_eV": 0.05, "kind": "shallow donor"}], "formation_energy_with_fermi_level_at_valence_band_top_eV": {"+1": -2.37, "0": 0.82}, "formation_energy_with_fermi_level_in_mid_gap_eV": -0.75, "growth_for_these_energies": {"favours_the_defect": "most", "chemical_potentials_from_elements_at_0_K_eV": {"La": 0.0, "Ca": -0.05}, "in_equilibrium_with": ["the phases into which the crystal would decompose, in its place", "solid CaS from the Materials Project", "solid LaS from the Materials Project"]}}, "ground_state": {"method": "r²SCAN", "program": "our DFT code", "energy_above_hull_meV_per_atom": 6, "magnetic_order": "none"}, "notes_on_the_results": {"notes": ["Charges from +1 to −1 were calculated, in a supercell of 50 atoms whose images lie 10.0 Å apart. There, at one mean-value k-point, away from Γ, VASP relaxed eleven defect structures with PBEsol, and then, with r²SCAN, the best at each charge that the defect held. A relaxation stops, often at its first step in the second functional, once it is predicted to gain under 4 meV more in the first or 8 meV in the second, and that gain is counted. One that runs out of steps may have up to 50 meV left. The size correction (after Kumagai and Oba) uses a static permittivity of 10.9 to 11.0 by axis. Of three sites it is on the one that is lowest at a charge of +1, by 0.02 and 0.04 eV in PBEsol. Its other charges were started only there, and on another site its levels may differ.", "Aligned by the mean electrostatic potential, HSE06's valence-band top lies 0.36 eV below r²SCAN's, and its conduction-band bottom 0.21 eV above r²SCAN's, whose gap is 2.66 eV with the supercell's settings. Unless it is said below, a deep level stays put while those edges move, so its depth changes by that edge's shift.", "The level (+1/0) is shallow: no deeper state of its electron was found by a search that began in PBEsol, and a hydrogen-like model with a calculated band mass of 0.42 free-electron masses binds it by roughly 0.048 eV.", "At a charge of +1, it has 6 S at 2.87 Å, where Ca had 6 S at 2.86 Å.", "These energies put the crystal 6 meV per atom above its competing phases of other formulas, which is within the functional's error, so it is taken as level with them, which narrows the chemical potentials' range or fixes them.", "Where La has a partly filled d or f shell, its levels are less sure, since r²SCAN misplaces such a shell. At a charge of −1 the extra electrons spread widely from each of the search's usual starting structures that settled in PBEsol, whose conduction band lies too low. So three distorted starting structures were relaxed again at a k-point where that band lies 0.67 eV higher. None gave a settled structure with those electrons localised in the gap. A DX centre isn't ruled out.", "With the Fermi level less than 2.37 eV above the valence-band top its energy is below zero, so it would form until it had pushed the Fermi level back.", "Only the nearest neighbours are listed, so longer bonds may be left out. HSE06 often makes so wide a gap too narrow, by a few tenths of an eV or, in the widest, by over 2 eV, so levels may lie further from one edge or both than is given, and one just inside the true gap may be missed. The edges' error also passes into the formation energies of charged states, and of those with a shallow or localised carrier."], "on_the_method": {"known_error": "Twenty donors' levels were 0.15 eV from measured ones on average, but the seven deeper than 0.1 eV were 0.4 off and the worst 1.4; formation energies were 0.5 eV off for Schottky and Frenkel pairs, nearly all in halides, and a like calculation of neutral oxygen vacancies was 0.8 eV off."}}, "run_times": {"this_property": ["Our DFT code, r²SCAN single point (10 atoms, 48 k-points): 5 s on 4 vCPUs (AMD EPYC).", "Our DFT code, HSE06 single point with band energies (10 atoms, 54 k-points, bands at 2 k-points): 95 s on 16 vCPUs (AMD EPYC).", "Our DFT code, r²SCAN single point with band energies (10 atoms, 108 k-points, bands at 4 k-points): 15 s on 4 vCPUs (AMD EPYC).", "Our DFT code, r²SCAN DFPT Γ-point phonons, permittivity and Born charges with their ground state (10 atoms, 48 k-points, further k-points of its own for the field's response): 38 s on 16 vCPUs (AMD EPYC).", "pydefect, finite-size charge corrections, 10 runs: 2 to 3 s each on 4 vCPUs (Intel Xeon), summing to 21 s.", "Its runs, timed or not, include those on the perfect crystal, and any on an element, but not those behind its hull of competing phases."]}}